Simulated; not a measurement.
{"formula": "YAuOSe", "space_group": "P4/nmm", "property": "spin–orbit splittings at the band edges", "method": {"name": "r²SCAN with spin–orbit coupling", "program": "dft", "known_error": "In our tests on 11 semiconductors with no atom heavier than tellurium, r²SCAN's split-off energies were typically 5% under the measured ones (in Carrier and Wei, arXiv:cond-mat/0403409), while its gaps are usually too narrow, and its spin splittings have had only one test against measurement (Sakano et al., arXiv:1205.3005)."}, "notes": ["The bands, and so the gap, were made self-consistent with spin–orbit coupling, with no atom moved.", "The crystal has an inversion, which with time reversal keeps every level twofold, so no band's spins are split."], "caution": "The crystal's structure or ground state is in some doubt; see the notes after the results.", "values": {"r²SCAN_gap_without_the_coupling_eV": 0.78, "r²SCAN_gap_with_the_coupling_eV": 0.69, "valence_top_at": "Γ", "conduction_bottom_at": "Γ", "valence_spin_splitting_meV": 0, "valence_spin_splitting_coefficient_α_eV_Å": 0, "conduction_spin_splitting_meV": 0, "conduction_spin_splitting_coefficient_α_eV_Å": 0}, "structure": {"origin_choice": 2, "cell": {"a": 3.916, "c": 9.56}, "sites": [["Y", "2c", 0.25, 0.25, 0.3843], ["Au", "2a", 0.75, 0.25, 0], ["O", "2b", 0.75, 0.25, 0.5], ["Se", "2c", 0.25, 0.25, 0.7837]], "relaxed_in": "r²SCAN", "starting_structure": "a guess, made by putting other elements into a known structure and scaling its cell"}, "ground_state": {"method": "r²SCAN", "program": "dft", "energy_above_hull_meV_per_atom": 162, "magnetic_order": "none"}, "notes_on_the_results": {"notes": ["Without the coupling, neither edge is a threefold level that lies clear of the other bands, so no split-off energy is given.", "The remaining notes are on the crystal's structure and ground state.", "In our tests on compounds of Rh, Ir, Pd, Pt or Au with oxygen or a halogen, so narrow a gap in r²SCAN was typically 45 to 65% narrower than HSE06's, which may itself be too wide."]}, "run_times": {"this_property": ["r²SCAN+SOC single point with band energies (8 atoms, 100 k-points, with a search for the band edges over many further k-points): 11 s on 16 vCPUs (AMD EPYC)."]}}